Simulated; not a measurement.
{"material": "BiScO₃/SrHf₀.₅Sn₀.₅O₃ on Ba₀.₅Pb₀.₅SnO₃(001)", "family": "junctions of perovskite oxides", "design": {"substrate": "Ba0.5Pb0.5SnO3", "face": "001", "first": "BiScO3", "second": "SrHf0.5Sn0.5O3"}, "junction": "BiScO₃/SrHf₀.₅Sn₀.₅O₃ on Ba₀.₅Pb₀.₅SnO₃(001)", "structure": "perovskite", "substrate": "Ba₀.₅Pb₀.₅SnO₃", "face": "(001)", "method": {"program": "dft", "version": "0.2.0 for most permittivities and relaxations of superlattices", "settings": "PAW at 520 eV. Each layer is relaxed in r²SCAN as a strained bulk crystal. Its band edges are those of a dielectric-dependent hybrid, which is PBE0 with its share of exact exchange set once to the inverse of the layer's electronic permittivity in r²SCAN. r²SCAN adds the shifts from a finer k-mesh and from spin–orbit coupling. The potentials at the atoms of an r²SCAN superlattice line up the two layers, whose middles are held while the interfaces relax, and the barriers are the mean of its two interfaces'."}, "check_against_measurements": {"summary": "The barrier for holes was compared with five measured junctions (Schafranek et al., 2011; Treske et al., 2015; Baniecki et al., 2017; Kim et al., 2019; Hoffmann et al., 2026), which are too few for a verdict. Two of the five are photoemission values that their authors think 0.3 and 0.4 eV too small, and two more junctions were left out since laboratories disagree. Its mean error was 0.58 eV in a value, more than the measured values' mean size of 0.34 eV, and 0.43 eV in a change between two junctions, which beats predicting no change (0.73 eV) only through one of the five. Two barriers calculated as 1.1 eV were measured as 0.16 and 0.30 eV, and one calculated as −0.54 eV as 0.15 eV. HSE06, which hadn't been chosen beforehand, did better on the same five, with 0.37 eV in a value and 0.16 eV in a change. The barrier for electrons did worse than predicting no change, with a mean error of 1.2 eV on six junctions, whose values were derived from valence offsets and gaps, or from tunnelling fits that their authors call underestimates (Kim et al., 2017 and 2019; Cho et al., 2021). Alloys and the gaps are unchecked.", "properties": {"barrier for holes": {"bar": "missed, with too few cases, an error in a change of 0.43 eV, against a bar of 0.35 and 0.73 for predicting no change, and an error in a value of 0.58 eV, against a bar of 0.17", "least_change_taken_as_resolved": "0.75 eV"}}, "failed": {"barrier for electrons": "an error in a change of 0.83 eV, against a bar of 0.13 and 0.27 for predicting no change"}}, "warnings": "An alloy is one small ordered cell, the interfaces are undoped, and the atoms don't vibrate. Whether a layer could be grown, or would relax its strain, separate or take another structure, is untested. Each bulk layer keeps a centre of inversion, so a ferroelectric is calculated unpolarised. The superlattice's free planes can polarise. In five junctions with a titanate, barring their moves in the plane changed the r²SCAN line-up by up to 0.05 eV. Relaxed in the DFT code's r²SCAN, eleven alloys' lattice constants lay from 0.1% below to 0.8% above the interpolated ones, so an alloy's strains can be out by that much. Two B cations in equal amounts are in rock-salt order, whose gap may be far from a random alloy's. The layers share an AO plane at one interface and a BO₂ plane at the other, and the barriers are the mean of the two. Those planes leave no charge even where the cations' valences differ, so any electron gas is left out.", "definitions": "The barrier for electrons is the second layer's conduction edge less the first's, and that for holes is the first's valence edge less the second's. Of the four methods, the last is the result, and the only one that the check against measurements speaks of. The substrate only sets the lattice in the plane. Strain is positive under tension, against a lattice that in an alloy is interpolated linearly between calculated ones.", "barriers_from_the_first_layer_into_the_second_eV": {"r²SCAN": {"electrons": 1.11, "holes": 0.556}, "HSE06": {"electrons": 1.122, "holes": 0.879}, "dielectric-dependent hybrid": {"electrons": 1.377, "holes": 1.301}, "that hybrid with spin–orbit coupling": {"electrons": 1.906, "holes": 1.271}}, "calculated_alignment": "straddling (type I)", "layers": [{"material": "BiScO₃", "is_an_ordered_model_of_an_alloy": false, "strains_along_the_cell_vectors_in_the_plane_percent": [1.83, 1.83], "principal_strains_in_the_plane_percent": [1.83, 1.83], "strain_along_the_growth_percent": -1.67, "mean_bonds_A": {"Sc–O": 2.139}, "mean_B_O_B_angles_degrees": {"in the plane": 144.0, "across the plane": 140.6}, "electronic_permittivity_r2scan": 6.05, "share_of_exact_exchange": 0.165, "orbitals_of_the_edges_r2scan": {"valence": {"O 2p": 0.746, "Sc 3d": 0.031, "Bi 6s": 0.184, "Bi 6p": 0.031}, "conduction": {"O 2s": 0.136, "O 2p": 0.129, "Sc 3s": 0.005, "Sc 4s": 0.017, "Sc 3d": 0.182, "Bi 6p": 0.53}}, "gap_eV": {"r²SCAN": 3.196, "HSE06": 3.823, "dielectric-dependent hybrid": 3.926, "that hybrid with spin–orbit coupling": 3.432}, "structure_before_relaxing_A": {"symbols": ["O", "O", "O", "O", "O", "O", "O", "O", "O", "O", "O", "O", "Sc", "Sc", "Sc", "Sc", "Bi", "Bi", "Bi", "Bi"], "cell": [[5.801, 0.0, 0.0], [0.0, 5.801, 0.0], [0.0, 0.0, 7.970019]], "positions": [[1.305225, 1.595275, -0.199245], [4.205725, 1.305225, 0.199245], [1.595275, 4.495775, -0.199245], [4.495775, 4.205725, 0.199245], [0.290058, 0.0, 1.992505], [2.610442, 2.9005, 1.992505], [1.305225, 1.595275, 4.184255], [4.205725, 1.305225, 3.785765], [1.595275, 4.495775, 4.184255], [4.495775, 4.205725, 3.785765], [-0.290058, 0.0, 5.977515], [3.190558, 2.9005, 5.977515], [0.0, 0.0, 0.0], [2.9005, 2.9005, 0.0], [0.0, 0.0, 3.98501], [2.9005, 2.9005, 3.98501], [2.9005, 0.0, 1.992505], [0.0, 2.9005, 1.992505], [2.9005, 0.0, 5.977515], [0.0, 2.9005, 5.977515]]}, "structure_after_relaxing_A": {"symbols": ["O", "O", "O", "O", "O", "O", "O", "O", "O", "O", "O", "O", "Sc", "Sc", "Sc", "Sc", "Bi", "Bi", "Bi", "Bi"], "cell": [[5.801, 0.0, 0.0], [0.0, 5.801, 0.0], [0.0, 0.0, 7.922595]], "positions": [[1.082037, 1.790081, 7.481413], [3.982537, 1.110419, 0.441182], [1.818463, 4.690581, 7.481413], [4.718963, 4.010919, 0.441182], [0.682586, 0.189191, 1.980649], [2.217914, 3.089691, 1.980649], [1.082037, 1.790081, 4.40248], [3.982537, 1.110419, 3.520116], [1.818463, 4.690581, 4.40248], [4.718963, 4.010919, 3.520116], [5.118414, -0.189191, 5.941947], [3.583086, 2.711309, 5.941947], [0.0, -0.0, 0.0], [2.9005, 2.9005, 0.0], [0.0, -0.0, 3.961298], [2.9005, 2.9005, 3.961298], [2.933934, -0.194766, 1.980649], [-0.033434, 2.705734, 1.980649], [2.867066, 0.194766, 5.941947], [0.033434, 3.095266, 5.941947]]}}, {"material": "SrHf₀.₅Sn₀.₅O₃", "is_an_ordered_model_of_an_alloy": true, "strains_along_the_cell_vectors_in_the_plane_percent": [0.87, 0.87], "principal_strains_in_the_plane_percent": [0.87, 0.87], "strain_along_the_growth_percent": -0.66, "mean_bonds_A": {"Hf–O": 2.08, "Sn–O": 2.068}, "mean_B_O_B_angles_degrees": {"in the plane": 160.3, "across the plane": 157.7}, "electronic_permittivity_r2scan": 3.94, "share_of_exact_exchange": 0.254, "orbitals_of_the_edges_r2scan": {"valence": {"O 2p": 0.993}, "conduction": {"O 2s": 0.284, "O 2p": 0.12, "Hf 5s": 0.006, "Hf 6s": 0.103, "Sn 5s": 0.215, "Sr 4s": 0.014, "Sr 5s": 0.257}}, "gap_eV": {"r²SCAN": 4.863, "HSE06": 5.824, "dielectric-dependent hybrid": 6.604, "that hybrid with spin–orbit coupling": 6.609}, "structure_before_relaxing_A": {"symbols": ["O", "O", "O", "O", "O", "O", "O", "O", "O", "O", "O", "O", "Hf", "Sn", "Sn", "Hf", "Sr", "Sr", "Sr", "Sr"], "cell": [[5.801, 0.0, 0.0], [0.0, 5.801, 0.0], [0.0, 0.0, 8.091862]], "positions": [[1.305225, 1.595275, -0.202275], [4.205725, 1.305225, 0.202275], [1.595275, 4.495775, -0.202275], [4.495775, 4.205725, 0.202275], [0.290081, 0.0, 2.022966], [2.610419, 2.9005, 2.022966], [1.305225, 1.595275, 4.248206], [4.205725, 1.305225, 3.843656], [1.595275, 4.495775, 4.248206], [4.495775, 4.205725, 3.843656], [-0.290081, 0.0, 6.068897], [3.190581, 2.9005, 6.068897], [0.0, 0.0, 0.0], [2.9005, 2.9005, 0.0], [0.0, 0.0, 4.045931], [2.9005, 2.9005, 4.045931], [2.9005, 0.0, 2.022966], [0.0, 2.9005, 2.022966], [2.9005, 0.0, 6.068897], [0.0, 2.9005, 6.068897]]}, "structure_after_relaxing_A": {"symbols": ["O", "O", "O", "O", "O", "O", "O", "O", "O", "O", "O", "O", "Hf", "Sn", "Sn", "Hf", "Sr", "Sr", "Sr", "Sr"], "cell": [[5.801, 0.0, 0.0], [0.0, 5.801, 0.0], [-0.00426, 0.0, 8.080574]], "positions": [[1.29869, 1.60407, 7.794748], [4.194789, 1.300931, 0.282461], [1.601951, 4.500069, 7.798114], [4.49805, 4.19693, 0.285826], [0.390839, 0.072819, 2.028834], [2.507531, 2.973319, 2.011453], [1.292159, 1.599569, 4.322748], [4.20132, 1.29643, 3.754461], [1.595421, 4.50457, 4.326114], [4.504581, 4.201431, 3.757826], [5.405901, -0.072819, 6.05174], [3.28921, 2.827681, 6.069121], [0.0, 0.0, 0.0], [2.9005, 2.9005, 0.0], [-0.00213, 0.0, 4.040287], [2.89837, 2.9005, 4.040287], [2.929095, -0.130932, 2.016927], [-0.030725, 2.769568, 2.02336], [2.867645, 0.130932, 6.063648], [0.026465, 3.031432, 6.057214]]}}], "superlattice": {"thicknesses_A": {"BiScO₃": 21.8, "SrHf₀.₅Sn₀.₅O₃": 26.3}, "atoms_held": [1, 3, 6, 8, 11, 14, 17, 20, 23, 26, 29, 31, 34, 36, 39, 42, 45, 48, 51, 53, 56, 59, 63, 66, 70, 73, 76, 79, 82, 85, 89, 92, 95, 98, 102, 105, 108, 111, 115, 118], "structure_before_relaxing_A": {"symbols": ["O", "O", "O", "O", "O", "O", "O", "O", "O", "O", "O", "O", "O", "O", "O", "O", "O", "O", "O", "O", "O", "O", "O", "O", "O", "O", "O", "O", "O", "O", "O", "O", "O", "Sc", "Sc", "Sc", "Sc", "Sc", "Sc", "Sc", "Sc", "Sc", "Sc", "Sc", "Bi", "Bi", "Bi", "Bi", "Bi", "Bi", "Bi", "Bi", "Bi", "Bi", "Bi", "O", "O", "O", "O", "O", "O", "O", "O", "O", "O", "O", "O", "O", "O", "O", "O", "O", "O", "O", "O", "O", "O", "O", "O", "O", "O", "O", "O", "O", "O", "O", "O", "O", "O", "O", "O", "O", "O", "O", "Hf", "Hf", "Hf", "Sn", "Sn", "Sn", "Sn", "Sn", "Sn", "Sn", "Hf", "Hf", "Hf", "Sr", "Sr", "Sr", "Sr", "Sr", "Sr", "Sr", "Sr", "Sr", "Sr", "Sr", "Sr", "Sr"], "cell": [[5.801, 0.0, 0.0], [0.0, 5.801, 0.0], [-0.013845, 0.0, 48.049002]], "positions": [[1.068192, 1.790081, 47.607819], [1.082037, 1.790081, 7.481413], [1.082037, 1.790081, 15.404008], [3.982537, 1.110419, 8.363777], [3.982537, 1.110419, 16.286372], [1.804618, 4.690581, 47.607819], [1.818463, 4.690581, 7.481413], [1.818463, 4.690581, 15.404008], [4.718963, 4.010919, 8.363777], [4.718963, 4.010919, 16.286372], [0.682586, 0.189191, 1.980649], [0.682586, 0.189191, 9.903244], [0.682586, 0.189191, 17.825839], [2.217914, 3.089691, 1.980649], [2.217914, 3.089691, 9.903244], [2.217914, 3.089691, 17.825839], [1.082037, 1.790081, 4.40248], [1.082037, 1.790081, 12.325075], [1.082037, 1.790081, 20.24767], [3.982537, 1.110419, 3.520116], [3.982537, 1.110419, 11.442711], [3.982537, 1.110419, 19.365306], [1.818463, 4.690581, 4.40248], [1.818463, 4.690581, 12.325075], [1.818463, 4.690581, 20.24767], [4.718963, 4.010919, 3.520116], [4.718963, 4.010919, 11.442711], [4.718963, 4.010919, 19.365306], [5.118414, 5.611809, 5.941947], [5.118414, 5.611809, 13.864542], [3.583086, 2.711309, 5.941947], [3.583086, 2.711309, 13.864542], [3.583086, 2.711309, 21.787137], [0.0, -0.0, -0.0], [0.0, -0.0, 7.922595], [0.0, -0.0, 15.84519], [2.9005, 2.9005, 7.922595], [2.9005, 2.9005, 15.84519], [0.0, -0.0, 3.961298], [0.0, -0.0, 11.883893], [0.0, -0.0, 19.806488], [2.9005, 2.9005, 3.961298], [2.9005, 2.9005, 11.883893], [2.9005, 2.9005, 19.806488], [2.933934, 5.606234, 1.980649], [2.933934, 5.606234, 9.903244], [2.933934, 5.606234, 17.825839], [5.767566, 2.705734, 1.980649], [5.767566, 2.705734, 9.903244], [5.767566, 2.705734, 17.825839], [2.867066, 0.194766, 5.941947], [2.867066, 0.194766, 13.864542], [0.033434, 3.095266, 5.941947], [0.033434, 3.095266, 13.864542], [0.033434, 3.095266, 21.787137], [1.301885, 1.60407, 23.521454], [1.297625, 1.60407, 31.602028], [1.293365, 1.60407, 39.682602], [4.193724, 1.300931, 24.089741], [4.189464, 1.300931, 32.170315], [4.185204, 1.300931, 40.250889], [4.194789, 1.300931, 0.282461], [1.605146, 4.500069, 23.52482], [1.600886, 4.500069, 31.605394], [1.596626, 4.500069, 39.685968], [4.496985, 4.19693, 24.093106], [4.492725, 4.19693, 32.17368], [4.488465, 4.19693, 40.254254], [4.49805, 4.19693, 0.285826], [0.389774, 0.072819, 25.836114], [0.385514, 0.072819, 33.916688], [0.381254, 0.072819, 41.997262], [2.506466, 2.973319, 25.818733], [2.502206, 2.973319, 33.899307], [2.497946, 2.973319, 41.979881], [1.291094, 1.599569, 28.130028], [1.286834, 1.599569, 36.210602], [1.282574, 1.599569, 44.291176], [4.200255, 1.29643, 27.561741], [4.195995, 1.29643, 35.642315], [4.191735, 1.29643, 43.722889], [1.594356, 4.50457, 28.133394], [1.590096, 4.50457, 36.213968], [1.585836, 4.50457, 44.294542], [4.503516, 4.201431, 27.565106], [4.499256, 4.201431, 35.64568], [4.494996, 4.201431, 43.726254], [5.409096, 5.728181, 21.778446], [5.404836, 5.728181, 29.85902], [5.400576, 5.728181, 37.939594], [5.396316, 5.728181, 46.020168], [3.288145, 2.827681, 29.876401], [3.283885, 2.827681, 37.956975], [3.279625, 2.827681, 46.037549], [-0.001065, -0.0, 23.80728], [-0.005325, -0.0, 31.887854], [-0.009585, -0.0, 39.968428], [2.899435, 2.9005, 23.80728], [2.895175, 2.9005, 31.887854], [2.890915, 2.9005, 39.968428], [2.9005, 2.9005, -0.0], [-0.003195, -0.0, 27.847567], [-0.007455, -0.0, 35.928141], [-0.011715, -0.0, 44.008715], [2.897305, 2.9005, 27.847567], [2.893045, 2.9005, 35.928141], [2.888785, 2.9005, 44.008715], [2.92803, 5.670068, 25.824207], [2.92377, 5.670068, 33.904781], [2.91951, 5.670068, 41.985355], [5.76921, 2.769568, 25.83064], [5.76495, 2.769568, 33.911214], [5.76069, 2.769568, 41.991788], [2.87084, 0.130932, 21.790354], [2.86658, 0.130932, 29.870928], [2.86232, 0.130932, 37.951502], [2.85806, 0.130932, 46.032076], [0.0254, 3.031432, 29.864494], [0.02114, 3.031432, 37.945068], [0.01688, 3.031432, 46.025642]]}, "structure_after_relaxing_A": {"symbols": ["O", "O", "O", "O", "O", "O", "O", "O", "O", "O", "O", "O", "O", "O", "O", "O", "O", "O", "O", "O", "O", "O", "O", "O", "O", "O", "O", "O", "O", "O", "O", "O", "O", "Sc", "Sc", "Sc", "Sc", "Sc", "Sc", "Sc", "Sc", "Sc", "Sc", "Sc", "Bi", "Bi", "Bi", "Bi", "Bi", "Bi", "Bi", "Bi", "Bi", "Bi", "Bi", "O", "O", "O", "O", "O", "O", "O", "O", "O", "O", "O", "O", "O", "O", "O", "O", "O", "O", "O", "O", "O", "O", "O", "O", "O", "O", "O", "O", "O", "O", "O", "O", "O", "O", "O", "O", "O", "O", "O", "Hf", "Hf", "Hf", "Sn", "Sn", "Sn", "Sn", "Sn", "Sn", "Sn", "Hf", "Hf", "Hf", "Sr", "Sr", "Sr", "Sr", "Sr", "Sr", "Sr", "Sr", "Sr", "Sr", "Sr", "Sr", "Sr"], "cell": [[5.801, 0.0, 0.0], [0.0, 5.801, 0.0], [-0.013845, 0.0, 48.049002]], "positions": [[1.160354, 1.740815, 47.738475], [1.082037, 1.790081, 7.481413], [1.055343, 1.802004, 15.416841], [3.982537, 1.110419, 8.363777], [3.955822, 1.097168, 16.282086], [1.732646, 4.61728, 47.748855], [1.818463, 4.690581, 7.481413], [1.804388, 4.690578, 15.398624], [4.718963, 4.010919, 8.363777], [4.700989, 4.026562, 16.311624], [0.648682, 0.220237, 2.000861], [0.682586, 0.189191, 9.903244], [0.675846, 0.24095, 17.804031], [2.262908, 3.06444, 1.985763], [2.217914, 3.089691, 9.903244], [2.23508, 3.040594, 17.806993], [1.081128, 1.795519, 4.38738], [1.082037, 1.790081, 12.325075], [1.073179, 1.771018, 20.157309], [4.006094, 1.122045, 3.490396], [3.982537, 1.110419, 11.442711], [3.950514, 1.060583, 19.388354], [1.833871, 4.695149, 4.381669], [1.818463, 4.690581, 12.325075], [1.623195, 4.540084, 20.228942], [4.72387, 3.997161, 3.529477], [4.718963, 4.010919, 11.442711], [4.748103, 3.922645, 19.547254], [5.112371, 5.618057, 5.945284], [5.118414, 5.611809, 13.864542], [3.588558, 2.704583, 5.944583], [3.583086, 2.711309, 13.864542], [3.45091, 2.794992, 21.8078], [0.062202, -0.009267, -0.045121], [0.0, 0.0, 7.922595], [-0.009831, -0.015863, 15.833714], [2.9005, 2.9005, 7.922595], [2.916226, 2.921162, 15.846047], [-0.014343, -0.01574, 3.958865], [0.0, 0.0, 11.883893], [0.01338, 0.024889, 19.812262], [2.929404, 2.904285, 3.968109], [2.9005, 2.9005, 11.883893], [2.843916, 2.890566, 19.823935], [2.901723, 5.619507, 1.948675], [2.933934, 5.606234, 9.903244], [2.933292, 5.650181, 17.812677], [5.755262, 2.643702, 1.947573], [5.767566, 2.705734, 9.903244], [5.83463, 2.655567, 17.84962], [2.862144, 0.190743, 5.939953], [2.867066, 0.194766, 13.864542], [0.039406, 3.085756, 5.923694], [0.033434, 3.095266, 13.864542], [-0.003349, 3.274974, 21.58222], [1.351184, 1.57035, 23.4978], [1.297625, 1.60407, 31.602028], [1.292861, 1.605442, 39.687888], [4.218387, 1.314821, 24.137154], [4.189464, 1.300931, 32.170315], [4.184995, 1.305467, 40.25216], [4.011581, 1.188923, 0.418902], [1.600069, 4.482726, 23.511098], [1.600886, 4.500069, 31.605394], [1.594646, 4.5017, 39.690351], [4.465162, 4.241375, 24.174272], [4.492725, 4.19693, 32.17368], [4.484747, 4.200905, 40.255577], [4.602724, 4.034474, 0.394153], [0.413256, 0.070959, 25.847381], [0.385514, 0.072819, 33.916688], [0.37461, 0.074296, 42.003296], [2.495444, 2.964114, 25.823375], [2.502206, 2.973319, 33.899307], [2.496424, 2.976358, 41.980813], [1.305388, 1.590944, 28.14461], [1.286834, 1.599569, 36.210602], [1.278172, 1.613621, 44.286571], [4.217241, 1.30766, 27.566508], [4.195995, 1.29643, 35.642315], [4.186332, 1.306198, 43.717396], [1.592452, 4.498373, 28.142616], [1.590096, 4.50457, 36.213968], [1.590619, 4.514498, 44.293161], [4.500811, 4.211302, 27.569448], [4.499256, 4.201431, 35.64568], [4.48916, 4.206217, 43.724958], [5.335302, 5.583662, 21.806702], [5.404883, 5.729382, 29.86308], [5.400576, 5.728181, 37.939594], [5.374694, 5.707906, 46.024871], [3.292276, 2.829195, 29.879226], [3.283885, 2.827681, 37.956975], [3.300271, 2.795993, 46.051356], [-0.003117, 0.020765, 23.834153], [-0.005325, 0.0, 31.887854], [-0.011548, 0.001854, 39.970477], [2.919326, 2.905893, 23.811648], [2.895175, 2.9005, 31.887854], [2.889943, 2.902998, 39.966624], [2.852573, 2.90224, -0.009301], [0.003969, 0.002272, 27.854869], [-0.007455, 0.0, 35.928141], [-0.018018, 0.011207, 44.020199], [2.899998, 2.900027, 27.848687], [2.893045, 2.9005, 35.928141], [2.885326, 2.910515, 44.001401], [2.940338, 5.674926, 25.844291], [2.92377, 5.670068, 33.904781], [2.91509, 5.676833, 41.98168], [5.77166, 2.790011, 25.829118], [5.76495, 2.769568, 33.911214], [5.757319, 2.772625, 41.988874], [2.858343, 0.180843, 21.845637], [2.868836, 0.128893, 29.873696], [2.86232, 0.130932, 37.951502], [2.866887, 0.171171, 45.995929], [0.026532, 3.028994, 29.863625], [0.02114, 3.031432, 37.945068], [0.005944, 3.082582, 45.991338]]}}, "run_times": ["r²SCAN relaxation of a strained layer in the DFT code, 4 runs (20 atoms): 34 to 175 s each on 16 vCPUs (AMD EPYC, Intel Xeon).", "r²SCAN bands and permittivity of a strained layer in the DFT code, 2 runs (20 atoms): 89 to 216 s each on 16 vCPUs (AMD EPYC, Intel Xeon).", "r²SCAN, HSE06, dielectric-dependent hybrid and spin–orbit levels of a strained layer in the DFT code, 2 runs (20 atoms): 188 to 202 s each on 16 vCPUs (AMD EPYC, Intel Xeon).", "r²SCAN relaxation of the superlattice (120 atoms): 362 s on 16 vCPUs (Intel Xeon)."]}